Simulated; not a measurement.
{"material": "AlN with Li on 8.33% of the cation sites and Ta on 8.33% of the cation sites, stress-free", "series": ["AlN with 4 Li on cation sites and 4 X on cation sites, in a cell of 48 formula units, stress-free: the element X changes", "AlN with n Li on cation sites and n Ta on cation sites, in a cell of 48 formula units, stress-free: the number n changes"], "method": "Plane-wave PAW DFT in our DFT code, with static nuclei, in a neutral periodic cell of 48 formula units, Al40Li4Ta4N48. Structures were searched with the learned potential PET-MAD, which also proposed the steps, and relaxed on r²SCAN+rVV10's forces at the k-point (¼, ¼, ¼). Values in r²SCAN, PBEsol and LDA are each relaxed again in that functional, on its own lattice, and HSE06's are single points on the r²SCAN+rVV10 structures. Energies, gaps and charges are taken on four k-points that include Γ, after a search for lower electronic states, which also tries spin in the main method, and in the others if the gap is narrow. A gap is between the last filled and the first empty level there, a defect's included. The smooth cutoff is centred at 570 eV, or 510 eV in HSE06. The cell's size and c/a are free, and it keeps its hexagonal shape. The cations are in one fixed quasi-random arrangement. Coordinations are Hoppe's effective ones, with their weighted bond lengths. The dopants' and vacancies' sites aren't searched again in the reversed state, so it can differ in energy. Uniform reversal is a climbing elastic band on which the columns of atoms along c are held in step. The atoms are otherwise free. A barrier is its top over the starting state. That top wasn't tested for a second unstable direction, so a lower way may lie beside it. The polarisation is half the charge that a reversal moves along c, by Berry phases. Those phases, and the images' and the reversed state's energies, are at (¼, ¼, ¼). The steepest slope is the field along c at which the band's own path would run downhill throughout. Nothing is relaxed in a field, so it only estimates the intrinsic coercive field. Real films switch by nuclei and moving walls, at lower fields. The free path holds no atoms, and its barrier depends on the cell's size. It was searched with PET-MAD, on which its way between the saddles rests. The other methods have only the saddle that is highest in the main one.", "known_errors": ["The checks against measurements give mean differences, for r²SCAN+rVV10 unless another method is named. Our marks were set beforehand. A value's is in brackets, and changes between compositions or stresses have to be within 50% of their size, with 80% going the right way.", "The polarisation, against the remanent one of AlScN, AlBN, AlYN, AlGdN, GaScN and ZnMgO films: 7% off on 15 values (mark 10%); the changes are 37% off; 6 of 6 go the right way. This met our marks.", "The steepest slope of a uniform reversal's energy against its polarisation, in stress-free cells, against alloy films' coercive fields: 4.0 times as large on 9 values (mark 50%). This missed our marks. In clamped AlScN it's 6 times. Films switch by nuclei and moving walls.", "That slope's relative changes, against those of coercive fields: the changes are 39% off; 12 of 14 go the right way. This met our marks.", "Barriers have no measured values. Other dopants weren't checked, nor the effects of vacancies.", "VASP's r²SCAN+rVV10 differs by 1% on 6 barriers (of 228 meV per formula unit on average).", "In undoped crystals, on 24 barriers (of 409 meV per formula unit on average), the differences from the RPA are 3% for r²SCAN+rVV10, 4% for r²SCAN, 8% for PBEsol, 4% for LDA and 2% for HSE06.", "The free path is searched twice, the second time harder, and the lower sound one is kept. ", "Our DFT code warns that the Berry phases' mesh is coarse, but 2×2×4 k-points changed 7 polarisations by 0.2% at most.", "Another quasi-random arrangement of the dopants changed 12 uniform barriers by 4% on average, and 19 meV per formula unit at most."], "starting_state": {"r²SCAN+rVV10": {"a_A": 3.164, "c_A": 4.948, "c_over_a": 1.564, "mean_u": 0.3907, "least_and_most_buckling_of_a_column_A": [0.18, 0.63], "volume_per_cation_site_A3": 21.44, "by_element": {"Al": {"coordination": 3.9, "bond_A": 1.885, "bader_charge_e": 2.5}, "Li": {"coordination": 3.8, "bond_A": 2.038, "bader_charge_e": 0.88}, "Ta": {"coordination": 4.1, "bond_A": 1.955, "bader_charge_e": 2.53}, "N": {"coordination": 3.9, "bond_A": 1.903, "bader_charge_e": -2.37}}}, "gap_eV": {"r²SCAN+rVV10": 1.11, "HSE06": 1.87}}, "uniform_reversal": {"by the layered hexagonal structure": {"motion": "Each buckled layer flattens, and buckles the other way.", "barrier_meV_per_formula_unit": {"r²SCAN+rVV10": 79.8, "r²SCAN": 89.2, "PBEsol": 55.3, "LDA": 49.8, "HSE06": 77.4}, "polarisation_uC_per_cm2": {"r²SCAN+rVV10": 119.3, "r²SCAN": 119.5, "PBEsol": 117.5, "LDA": 118.8}, "steepest_slope_as_a_field_there_and_back_MV_per_cm": {"r²SCAN+rVV10": [12.9, 13.6], "r²SCAN": [13.9, 14.9], "PBEsol": [9.9, 10.5], "LDA": [9.4, 10.0]}, "reversed_state's_energy_meV_per_formula_unit": {"r²SCAN+rVV10": -7.9, "r²SCAN": -7.7, "PBEsol": -7.2, "LDA": -8.4}, "r²SCAN+rVV10": {"anions'_mean_travel_against_the_cations_A": 1.073, "effective_charge_of_an_anion_over_that_travel_e": -2.98, "images": {"charge_switched_uC_per_cm2": [0.0, 8.6, 20.6, 37.5, 60.2, 88.8, 111.2, 143.3, 173.5, 198.0, 216.4, 229.6, 238.6], "energy_meV_per_formula_unit": [0.0, 8.1, 28.5, 53.9, 72.9, 79.7, 77.6, 76.9, 71.0, 52.5, 25.4, 1.4, -7.9], "largest_force_left_eV_per_A": 0.08}}, "top": {"r²SCAN+rVV10": {"a_A": 3.302, "c_A": 4.301, "c_over_a": 1.303, "mean_u": 0.4716, "least_and_most_buckling_of_a_column_A": [-0.02, 0.24], "volume_per_cation_site_A3": 20.31, "by_element": {"Al": {"coordination": 4.3, "bond_A": 1.926, "bader_charge_e": 2.52}, "Li": {"coordination": 4.3, "bond_A": 2.053, "bader_charge_e": 0.87}, "Ta": {"coordination": 4.4, "bond_A": 1.973, "bader_charge_e": 2.56}, "N": {"coordination": 4.3, "bond_A": 1.94, "bader_charge_e": -2.38}}}, "gap_eV": {"r²SCAN+rVV10": 1.2, "HSE06": 1.98}}}}, "lowest_free_path_found": {"search": "PET-MAD relaxed 10 paths, towards 1 reversed state. The one that was kept, by its r²SCAN+rVV10 top, began as the route by the layered hexagonal structure, taken by single columns. It has 16 high summits in PET-MAD, of which r²SCAN+rVV10 refined 1.", "barrier_meV_per_formula_unit": {"r²SCAN+rVV10": 57.8, "r²SCAN": 54.7, "PBEsol": 57.5, "HSE06": 54.6}, "r²SCAN+rVV10": {"barrier_eV_per_cell": 2.77, "barrier_over_the_lowest_uniform_one": 0.72, "columns_at_the_top": {"under a fifth of the way": 8, "on their way": 3, "over four fifths of the way": 13}}, "top": {"r²SCAN+rVV10": {"a_A": 3.167, "c_A": 5.013, "c_over_a": 1.583, "mean_u": 0.5262, "least_and_most_buckling_of_a_column_A": [-0.68, 0.63], "volume_per_cation_site_A3": 21.78, "by_element": {"Al": {"coordination": 3.8, "bond_A": 1.884, "bader_charge_e": 2.5}, "Li": {"coordination": 3.6, "bond_A": 2.016, "bader_charge_e": 0.87}, "Ta": {"coordination": 4.0, "bond_A": 1.945, "bader_charge_e": 2.54}, "N": {"coordination": 3.8, "bond_A": 1.899, "bader_charge_e": -2.37}}}, "gap_eV": {"r²SCAN+rVV10": 1.33, "HSE06": 2.11}}}, "changes": {"from": "AlN, stress-free", "the barrier to uniform reversal by the layered hexagonal structure, in meV per formula unit": {"r²SCAN+rVV10": -146.4, "r²SCAN": -145.6, "PBEsol": -139.2, "LDA": -144.3, "HSE06": -146.2, "methods_agree_on_the_sign": "yes"}, "the barrier on the lowest free path found, in meV per formula unit": {"r²SCAN+rVV10": -37.2, "r²SCAN": -36.7, "PBEsol": -35.0, "HSE06": -37.4, "methods_agree_on_the_sign": "yes"}, "the polarisation that reverses by the layered hexagonal structure, in μC/cm²": {"r²SCAN+rVV10": -15.7, "r²SCAN": -15.2, "PBEsol": -16.3, "LDA": -17.2, "methods_agree_on_the_sign": "yes"}}, "r²SCAN+rVV10_structure_at_the_top_by_the_layered_hexagonal_structure": {"cell_A": [[9.907, 0.0, 0.0], [0.0, 11.439, 0.0], [0.0, 0.0, 8.602]], "fractional_positions": {"Al": "0.0051 0.9975 0.9812; 0.1691 0.2426 0.9812; 0.0039 0.1625 0.2304; 0.1662 0.4099 0.2171; 0.9955 0.9966 0.4800; 0.1640 0.2470 0.4801; 0.0010 0.1640 0.7311; 0.1610 0.4080 0.7441; 0.0029 0.5024 0.9695; 0.1668 0.7574 0.9510; 0.0028 0.6705 0.2268; 0.1705 0.9255 0.2454; 0.9993 0.5026 0.4909; 0.1629 0.7538 0.5054; 0.9996 0.6679 0.7353; 0.1686 0.9238 0.7172; 0.3317 0.0018 0.9720; 0.4963 0.2483 0.9645; 0.3357 0.1644 0.2459; 0.4961 0.4063 0.2128; 0.5059 0.2472 0.4954; 0.3350 0.1633 0.7156; 0.3350 0.4969 0.9711; 0.4960 0.7565 0.9474; 0.4984 0.9294 0.2252; 0.5008 0.7589 0.5088; 0.5032 0.9275 0.7359; 0.8346 0.2443 0.9664; 0.6599 0.1621 0.2115; 0.6674 0.9988 0.4694; 0.8299 0.2428 0.4935; 0.6641 0.1596 0.7485; 0.8356 0.4144 0.7367; 0.6599 0.4970 0.9505; 0.8389 0.7535 0.9686; 0.8326 0.9250 0.2152; 0.6652 0.4983 0.5069; 0.8375 0.7562 0.4919; 0.6717 0.6700 0.7368; 0.8305 0.9243 0.7463", "Li": "0.3383 0.9982 0.4863; 0.5024 0.4072 0.7434; 0.3326 0.6709 0.7266; 0.6647 0.9979 0.9891", "Ta": "0.3278 0.6701 0.2103; 0.3344 0.4961 0.5036; 0.8353 0.4131 0.2229; 0.6670 0.6694 0.2234", "N": "0.0030 0.0015 0.2165; 0.1656 0.2483 0.2178; 0.9960 0.1668 0.4641; 0.1593 0.4179 0.4571; 0.9964 0.0025 0.7147; 0.1605 0.2499 0.7133; 0.0007 0.1657 0.9671; 0.1641 0.4143 0.9716; 0.0043 0.5019 0.2121; 0.1627 0.7559 0.2085; 0.9994 0.6649 0.4618; 0.1556 0.9109 0.4706; 0.0003 0.4989 0.7204; 0.1557 0.7538 0.7217; 0.0016 0.6651 0.9697; 0.1656 0.9177 0.9611; 0.3300 0.0045 0.2062; 0.4964 0.2469 0.2093; 0.3338 0.1833 0.4729; 0.5068 0.4188 0.4526; 0.3338 0.0003 0.7278; 0.5045 0.2398 0.7203; 0.3305 0.1696 0.9580; 0.4987 0.4185 0.9800; 0.3284 0.4969 0.2024; 0.4991 0.7546 0.2075; 0.3346 0.6680 0.4657; 0.5089 0.9098 0.4573; 0.3219 0.4911 0.7171; 0.5139 0.7547 0.7231; 0.3323 0.6649 0.9747; 0.4915 0.9133 0.9707; 0.6683 0.0011 0.2278; 0.8382 0.2480 0.2106; 0.6694 0.1707 0.4545; 0.8330 0.4171 0.4653; 0.6712 0.0017 0.7027; 0.8343 0.2508 0.7216; 0.6685 0.1771 0.9739; 0.8353 0.4182 0.9684; 0.6626 0.4973 0.2093; 0.8369 0.7498 0.2115; 0.6682 0.6636 0.4637; 0.8354 0.9132 0.4563; 0.6798 0.5057 0.7237; 0.8354 0.7512 0.7209; 0.6680 0.6657 0.9693; 0.8451 0.9122 0.9734"}}, "run_times": ["one route's r²SCAN+rVV10 relaxations and elastic bands in our DFT code, with starts and steps from PET-MAD (96 atoms): 942 s on 8 vCPUs (Intel Xeon Platinum 8488C).", "a search for paths with PET-MAD, and its r²SCAN+rVV10 saddles in our DFT code, 2 runs (96 atoms): 3,114 to 8,537 s each on 16 vCPUs (AMD EPYC 9755).", "r²SCAN+rVV10 single points in our DFT code, with a search for lower electronic states and Bader charges (96 atoms): 636 s on 8 vCPUs (AMD EPYC 9755).", "the phases, bands and saddle relaxed again in r²SCAN, in our DFT code, with steps from PET-MAD (96 atoms): 470 s on 8 vCPUs (AMD EPYC 9755).", "r²SCAN single points in our DFT code, with a search for lower electronic states (96 atoms): 279 s on 8 vCPUs (AMD EPYC 9755).", "the phases, bands and saddle relaxed again in PBEsol, in our DFT code, with steps from PET-MAD (96 atoms): 354 s on 8 vCPUs (AMD EPYC 9755).", "PBEsol single points in our DFT code, with a search for lower electronic states (96 atoms): 154 s on 8 vCPUs (AMD EPYC 9755).", "the phases, bands and saddle relaxed again in LDA, in our DFT code, with steps from PET-MAD (96 atoms): 558 s on 8 vCPUs (AMD EPYC 9755).", "LDA single points in our DFT code, with a search for lower electronic states (96 atoms): 153 s on 8 vCPUs (AMD EPYC 9755).", "HSE06 single points in our DFT code, with a search for lower electronic states (96 atoms): 105 s on one H100.", "r²SCAN+rVV10 single points in our DFT code, with a search for lower electronic states and Berry phases (96 atoms): 384 s on 8 vCPUs (AMD EPYC 9755).", "r²SCAN single points in our DFT code, with a search for lower electronic states and Berry phases (96 atoms): 395 s on 8 vCPUs (AMD EPYC 9755).", "PBEsol single points in our DFT code, with a search for lower electronic states and Berry phases (96 atoms): 109 s on 8 vCPUs (AMD EPYC 9755).", "LDA single points in our DFT code, with a search for lower electronic states and Berry phases (96 atoms): 75 s on 8 vCPUs (AMD EPYC 9755)."]}